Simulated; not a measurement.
{"formula": "YTaIr2Al", "space_group": "I-4m2", "property": "optical response and colour of a metal", "method": {"name": "r²SCAN", "program": "dft", "known_error": "In our tests on 21 metals, its reflectance near 633 nm missed the measured one by 4 percentage points in the median, but by 19 to 28 in copper, TiN and AuAl₂, and in an earlier test by 38 in VN."}, "notes": ["The spectrum is that of independent particles, without local fields or spin–orbit coupling. The free electrons' damping isn't calculated, but taken as 0.1 eV. The transitions between bands are smeared by 0.1 eV, and their lifetimes, which would smooth peaks and dips, are left out.", "A reflectance is a flat surface's at normal incidence, and the colour is that of its mirror reflection in daylight. They and ε are means over polarisations. The film is free-standing and has that mean ε, and the sunlight is AM1.5G. The sphere is far smaller than the wavelength, and a value for a range is a mean over photon energy. The dip is the lowest clear local minimum from 390 to 750 nm, and its place is only rough.", "The lowest plasmon is taken as the first energy at which ε₁ rises through zero with an ε₂ under 2, or under 5 if that zero is sharp. The strongest peak of energy loss can lie far higher. Over 8 eV ε₁ often grazes zero, so the plasmon can be many eV wide, and another zero could have counted. Its energy hasn't been tested against measurement."], "values": {"unscreened_plasma_energy_of_free_electrons_eV": 3.42, "least_unscreened_plasma_energy_over_polarisations_eV": 2.86, "polarisation_of_plasmon_and_onset": "across c", "lowest_plasmon_eV": 15.95, "interband_onset_eV": null, "reflectance_percent": {"450 nm": 44, "550 nm": 44, "633 nm": 46, "650 nm": 47}, "permittivity_at_633_nm": {"ε1": 3.8, "ε2": 15}, "dip_in_reflectance": {"wavelength_nm": 440, "reflectance_percent": 43}, "interband_ε2": {"0.5 eV": 52, "0.75 eV": 58, "1 eV": 33, "1.25 eV": 20, "1.5 eV": 19, "2 eV": 15, "3 eV": 13, "5 eV": 10}, "colour_CIELAB": {"L*": 73, "a*": -1, "b*": 1, "C*": 1}, "sunlight_absorbed_by_an_opaque_piece_percent": 46, "daylight_through_a_10_nm_film_percent": 28, "width_of_hyperbolic_range_eV": 0.0, "absorption_of_a_small_sphere_in_water_um2_per_um3": {"400 to 700 nm": 14, "700 to 1350 nm": 6.6}, "mean_interband_ε2_from_800_to_2500_nm": 35}, "structure": {"cell": {"a": 4.11, "c": 11.28}, "sites": [["Y", "2a", 0, 0, 0], ["Ta", "2c", 0, 0.5, 0.25], ["Ir", "4e", 0, 0, 0.3861], ["Al", "2d", 0, 0.5, 0.75]], "relaxed_in": "r²SCAN", "starting_structure": "a calculated one from the Alexandria database"}, "ground_state": {"method": "r²SCAN", "program": "dft", "energy_above_hull_meV_per_atom": 38, "magnetic_order": "none"}, "notes_on_the_results": {"notes": ["The free electrons' plasma energy is 3.42 eV (3.7 across c and 2.9 along c). The plasmon is given for light polarised across c, where the crystal conducts best. That polarisation's ε₁ first rises through zero at 1.48 eV, but with an ε₂ of 16 that is too damped to count as a plasmon. The lowest zero that is sharp, or has little loss, is the plasmon at 15.95 eV.", "For light polarised across c, the ε₂ of the transitions between bands is already over 1 at 0.3 eV, the lowest energy that is looked at, so no onset is given. A clear window, in which it stays under 1 just above the plasmon, is looked for only where the plasmon lies under 5 eV.", "At 633 nm, depending on the polarisation, it reflects 44% across c and 48% along c, a contrast of 4 points.", "Between 0.5 and 5 eV, a small sphere of it in water absorbs with its most prominent peak at 4.20 eV, where its cross-section for each volume is 39 μm² per μm³ and ε is 0.75 + 9.3i for the polarisation that absorbs most. The sphere's plasmon needs ε₁ near −3.5 and a small ε₂.", "From 3.16 eV to 4.04 eV, ε₁ is negative for one polarisation and positive for another, and that is the widest of several such stretches. But to count as hyperbolic it has to be larger in size than ε₂ in both, and no such range is 0.05 eV wide. Within that stretch it comes nearest at 3.55 eV, where ε is 1.8 + 14i across c and −2.1 + 15i along c."]}, "run_times": {"this_property": ["r²SCAN single point with independent-particle optics (5 atoms, 800 k-points, 400-point k-mesh for the optics, 81 bands, k·p interpolation between the k-points): 42 s on 4 vCPUs (AMD EPYC)."]}}